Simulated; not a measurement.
{"formula": "CdGaON", "space_group": "Pca2_1", "property": "point defect", "of": {"defect": "interstitial H"}, "method": {"name": "HSE06 supercell at one k-point, with the atoms held where r²SCAN left them after a search in PBEsol, and corrected for its size", "program": "VASP 6.6.1, with our DFT code for the band gap and the permittivities, and pydefect 0.10.1 for the correction", "known_error": "Hydrogen's levels were 0.09 eV from measured ones on average in eight semiconductors."}, "notes": ["Charges from +1 to −1 were calculated, in a supercell of 64 atoms whose images lie 10.5 Å apart. There, at one mean-value k-point, away from Γ, VASP relaxed eleven defect structures with PBEsol, and then, with r²SCAN, the best at each charge that the defect held. A relaxation stops, often at its first step in the second functional, once it is predicted to gain under 4 meV more in the first or 8 meV in the second, and that gain is counted. One that runs out of steps may have up to 50 meV left. The size correction (after Kumagai and Oba) uses a static permittivity of 10.1 to 12.8 by axis.", "Only its likeliest places were calculated, so a lower one may have been missed. Only the nearest neighbours are listed, so longer bonds may be left out.", "A shallow level's depth isn't the hybrid's own, since the model takes its mass and permittivity from the study in r²SCAN.", "The remaining notes are on the crystal's structure and ground state.", "The gap of an oxide of Zn, Cd, In or tetravalent Sn in r²SCAN is often half the real one."], "caution": "Some of these results are doubtful; see the notes after them.", "structure": {"cell": {"a": 5.803, "b": 6.92, "c": 5.347}, "sites": [["Cd", "4a", 0.0711, 0.1448, 0], ["Ga", "4a", 0.0909, 0.6051, 0.0097], ["O", "4a", 0.0479, 0.1516, 0.4268], ["N", "4a", 0.1042, 0.5937, 0.3694]], "relaxed_in": "r²SCAN", "starting_structure": "a calculated one from the Open Quantum Materials Database"}, "values": {"host_band_gap_eV": 1.65, "stable_charges": [1, 0], "transition_levels": [{"charges": "+1/0", "above_valence_band_eV": 1.63, "below_conduction_band_eV": 0.02, "kind": "shallow donor"}]}, "ground_state": {"method": "r²SCAN", "program": "our DFT code", "energy_above_hull_meV_per_atom": 51, "magnetic_order": "none"}, "notes_on_the_results": {"notes": ["VASP then ran HSE06 on two of the defect's structures and on the perfect cell, with the atoms held. Those are the states that were stable in r²SCAN or might become so, and the hybrid hasn't tested any other charge. The valence-band top is the perfect cell's highest level, moved by r²SCAN's step from its k-point to the true top, and the gap of 1.7 eV is HSE06's by our DFT code.", "As the Fermi level rises through the gap, the defect's charge goes from +1 to 0. (+1/0) is shallow: no deeper state of its electron was found, and a hydrogen-like model with a calculated band mass of 0.16 free-electron masses binds it by roughly 0.017 eV. No negative state was found to be stable in the gap.", "Counting from the valence-band top, the study from r²SCAN's energies, in the same gap, has (+1/0) shallow, about 0.017 eV from the conduction-band bottom by a hydrogen-like model.", "At a charge of +1, it has 1 N at 1.03 Å.", "In HSE06 some of the charge is in a band at a charge of 0, so that state is left out.", "These further numbers aren't settled. A state at a charge of 0 isn't counted, since some of the charge is in a band. If it is counted, then by HSE06's own states, at +1 and 0, (+1/0) lies 0.62 eV inside the conduction band. The energy of so spread an electron depends on the cell. At its one k-point, the perfect crystal's lowest empty level lies 1.02 eV above the conduction-band bottom, and the electron gains up to 0.15 eV by exchange with itself."]}, "run_times": {"this_property": ["Our DFT code, r²SCAN single point (16 atoms, 48 k-points): 13 s on 4 vCPUs (Intel Xeon 6975P-C).", "Our DFT code, HSE06 single point (16 atoms, 90 k-points): 99 s on 16 vCPUs (AMD EPYC).", "Our DFT code, r²SCAN single point with band energies (16 atoms, 108 k-points, bands at 4 k-points): 3 s on one H100 GPU.", "Our DFT code, r²SCAN DFPT Γ-point phonons, permittivity and Born charges with their ground state (16 atoms, 120 k-points, 1,188-point k-mesh for the density and further k-points of its own for the field's response): 8.2 min on 16 vCPUs (AMD EPYC).", "pydefect, finite-size charge corrections, 12 runs: 2 to 3 s each on 4 vCPUs, summing to 32 s.", "Its runs, timed or not, include those on the perfect crystal, and the semilocal search for the defect's structures."]}}